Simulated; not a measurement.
{"title": "Diffusion of Rh through hexagonal MoC, by C vacancies", "series": ["Guests in hexagonal MoC, on the C site", "Rh in conducting carbides, on a non-metal's site"], "method": "Plane-wave PAW DFT in our DFT code, in a neutral periodic cell of the ideal crystal, of fixed size, at 0 K, with no zero-point energy or spin–orbit coupling. The learned potential PET-OMat-S 1.0 proposed starting structures, and gives none of the values. r²SCAN relaxed them with quicker settings: a 2×2×2 k-mesh, a smearing of 0.2 eV, coarser grids, larger cores for a host's late metals, and plane waves that fade out around 390 eV. r²SCAN's energies are single points at those structures, on a 6×6×6 mesh (interpolated from a coarser one) with that cutoff at 450 eV and a search for lower electronic and magnetic states, and are extrapolated from a smearing of 0.1 eV to none. PBEsol, RPBE and optB86b-vdW gave single points on the coarse mesh, with spin only where r²SCAN has moments and with those structures stretched to each one's own lattice, and take r²SCAN's correction for the mesh.", "search": "The potential found 17 forms and tried 112 paths between them. r²SCAN then made 27 relaxations, screened the saddles that could matter by single points, and made 21 climbing-image elastic bands, from bent starts. No saddle's vibrations were calculated. The search allows one vacancy, within 5.1 Å of the guest, and at most one host atom on a wrong site, so it leaves out clusters of vacancies. This is diffusion through the perfect lattice, while in a real film grain boundaries are often much faster.", "definitions": "The migration barrier is the highest saddle of the lowest path found on which the guest can travel without end, over the defect's lowest form. The pair has to travel as a whole, so the vacancy must also get round the guest, or leave it and come back. A binding energy is positive where the two attract. The activation energies are the highest saddle over the lone guest on its site, with and without the cost of making the vacancy, and hold at low temperature while few guests are paired. But where a vacancy costs less than the binding energy, most guests on these sites are paired in equilibrium, so the one with equilibrium vacancies counts from the pair, and equals the migration barrier. Clusters aren't allowed for. A guest that prefers another sort of site has to pay that difference too. A removed host atom goes to a reservoir at either of two limits. Each is where the host meets that pure element (body-centred cubic Mo; diamond) or, if that comes first, where the other element's vacancies cost nothing. Each method has its own limits, which are named as in r²SCAN. These are outer bounds, which ignore antisites, the host's other compounds and any that the guest would form. A relaxation volume is by how much the defect would swell the crystal at a fixed shape (which the bulk modulus also assumes), and directions are on the conventional cell's three axes.", "known_errors": "Against measurements, the main method's activation energies with equilibrium vacancies, taken at a pure element's chemical potential or midway between the two and not at these records' narrower limits, were 51% off on average (2.25 eV, and at worst 101% too high, for Mo in MoSi₂) for 10 cases in TiC, ZrC, NbC, NiAl, MoSi₂, TiSi₂, CoSi₂ and TiN, and 9 were too high. That misses our mark for the values. The other functionals erred alike. The cell's size and the search's limits explain a part. The rest, which wasn't tested, is probably that real samples are off stoichiometry, and diffuse by clusters of defects or along boundaries. So diffusion in a real film may be many decades faster. The barrier wasn't checked apart from the other terms. In tests, a final mesh 1.6 times as dense moved 9 barriers by 0.01 eV on average (0.4% of their size, and 0.03 eV at most), and 21 vacancies' formation energies by 0.03 eV on average (1.4% of their size, and 0.13 eV at most). Cells of twice the size moved 14 barriers by 0.09 eV on average (3.0% of their size, and 0.39 eV at most), and 12 vacancies' formation energies by 0.07 eV on average (2.3% of their size, and 0.29 eV at most). VASP in our DFT code's place moved 7 barriers by 0.01 eV on average (0.3% of their size, and 0.02 eV at most), and 4 vacancies' formation energies by 0.01 eV on average (0.3% of their size, and 0.02 eV at most). The search can miss a lower path or form. Of 53 routes that a test searched again, twice as hard and with other potentials, 4 ended with a saddle or a resting form over 0.1 eV lower, and 2 with one that much higher, by up to 23% of the barrier. Binding energies are less sure in proportion. The denser mesh moved 7 of them by 0.03 eV on average (9% of their size, and 0.06 eV at most), and the larger cells moved 10 by 0.04 eV (10%, and 0.14 eV at most).", "doubts": ["Some of these results are doubtful; see the notes after them."], "host": {"name": "hexagonal MoC", "structure": "WC type", "space_group": "P-6m2 (187)", "r²SCAN lattice constants, Å": [2.912, 2.912, 2.817], "r²SCAN bulk modulus, GPa": 365, "supercell": "128 sites, at least 11.27 Å from their images", "formation energy, eV per atom": {"r²SCAN": -0.21, "PBEsol": -0.23, "RPBE": -0.18, "optB86b-vdW": -0.23}, "r²SCAN mean Bader charges, e": {"Mo": 1.34, "C": -1.34}, "r²SCAN chemical potentials, in eV from the pure elements'": {"Mo-rich": {"Mo": 0.0, "C": -0.43}, "C-rich": {"Mo": -0.43, "C": 0.0}}}, "values": {"migration barrier, eV": {"r²SCAN": 2.96, "PBEsol": 2.87, "RPBE": 2.69, "optB86b-vdW": 2.86}, "vacancy's formation energy, eV": {"against pure C": {"r²SCAN": 2.1, "PBEsol": 2.12, "RPBE": 1.87, "optB86b-vdW": 2.12}, "Mo-rich": {"r²SCAN": 1.68, "PBEsol": 1.67, "RPBE": 1.5, "optB86b-vdW": 1.67}, "C-rich": {"r²SCAN": 2.1, "PBEsol": 2.12, "RPBE": 1.87, "optB86b-vdW": 2.12}}, "activation energy with equilibrium vacancies, eV": {"Mo-rich": {"r²SCAN": 3.58, "PBEsol": 3.46, "RPBE": 3.19, "optB86b-vdW": 3.46}, "C-rich": {"r²SCAN": 4.01, "PBEsol": 3.91, "RPBE": 3.56, "optB86b-vdW": 3.91}}, "binding energy of the lowest pair, eV": {"r²SCAN": 1.05, "PBEsol": 1.08, "RPBE": 1.0, "optB86b-vdW": 1.08}, "activation energy at a fixed concentration of vacancies, eV": {"r²SCAN": 1.91, "PBEsol": 1.79, "RPBE": 1.69, "optB86b-vdW": 1.79}, "r²SCAN binding energy of a pair 5.04 Å apart, partly with the quicker settings, eV": 0.14, "the path's highest hop that moves the guest": {"in which": "the guest moves 0.98 Å", "its top over the lowest pair, eV": {"r²SCAN": 1.21, "PBEsol": 1.15, "RPBE": 1.1, "optB86b-vdW": 1.14}}, "directions": "That barrier is for travel within the (0 0 1) plane or any equivalent. A vacancy that goes further than 5.1 Å from the guest wasn't tried, and might open more directions at that barrier.", "migration barrier in all three dimensions (an upper bound), eV": {"r²SCAN": 4.51, "PBEsol": 4.61, "RPBE": 4.18, "optB86b-vdW": 4.49}, "agreement": "r²SCAN, PBEsol, RPBE and optB86b-vdW put the migration barrier from 2.69 to 2.96 eV, a spread of 9% of r²SCAN's value."}, "rates": {"about": "Each is log₁₀ of a rate in s⁻¹, as ν exp(−E/kT) with that functional's energy. ν is 10 THz, the frequency in a sine-shaped well of the limiting hop's r²SCAN height, length and mass. That leaves out the entropy and the number of equivalent hops, which can add two or more decades, and an error of 0.1 eV is 0.75 decades at 400 °C.", "one pair's passages over the highest saddle": {"100 °C": {"r²SCAN": -27.0, "PBEsol": -25.8, "RPBE": -23.3, "optB86b-vdW": -25.7}, "400 °C": {"r²SCAN": -9.1, "PBEsol": -8.5, "RPBE": -7.1, "optB86b-vdW": -8.4}, "800 °C": {"r²SCAN": -0.9, "PBEsol": -0.5, "RPBE": 0.4, "optB86b-vdW": -0.4}}}, "the lowest form, in r²SCAN": {"form": "The guest lies off the sites, 0.8 Å from the nearest. Empty or shared sites: C (0.8 Å from the guest), Mo (1.4 Å from the guest), C (3.3 Å from the guest). An atom of Mo (2.4 Å from the guest) lies off the sites, 2.08 Å from an atom of C.", "guest's nearest atoms' distances, Å": {"Mo": [2.36, 2.37, 2.39, 2.41, 2.81, 2.82], "C": [2.37, 2.47, 2.52, 3.02, 3.06]}, "guest's Bader charge, e": -0.52, "guest's Bader volume, Å³": 14.7, "guest's moment, μB": 0.0, "relaxation volume, Å³": 10.9, "atoms around the guest (x y z from it, Å)": "Mo 0.02 -1.18 2.05; Mo 0.34 -1.77 -1.53; C 0.02 0.62 -2.29; Mo -1.54 1.55 -0.96; Mo 1.56 1.56 -0.96; C -1.45 -1.93 0.52; C 1.51 -1.95 0.50; Mo -1.46 1.44 1.92; Mo 1.48 1.44 1.92; C -2.91 0.63 0.51; C 2.95 0.64 0.53; Mo -2.88 -1.06 -0.89; Mo 2.95 -1.05 -0.84; C 0.00 0.60 3.30; C -1.55 -1.93 -2.39; C -1.45 3.12 0.51; C 1.48 3.13 0.51"}, "the highest saddle, in r²SCAN": {"on a hop in which": "an atom of C moves 2.95 Å", "that atom's nearest atoms' distances, Å": {"Mo": [2.06, 2.08, 2.33, 2.34, 2.36, 2.37], "Rh": [2.11]}, "guest's nearest atoms' distances, Å": {"C": [2.11, 2.31], "Mo": [2.24, 2.35, 2.35, 2.5, 2.6, 2.6]}, "guest's Bader charge, e": -0.38, "guest's Bader volume, Å³": 13.2, "guest's moment, μB": 0.0, "relaxation volume, Å³": 14.4, "atoms around the guest (x y z from it, Å)": "C 1.78 -1.04 0.43; Mo -1.69 0.98 -1.09; C 0.16 -0.09 -2.30; Mo 0.24 -2.12 -0.98; Mo 1.96 0.85 -0.98; Mo -1.41 0.82 1.89; Mo 0.12 -1.76 1.90; Mo 1.59 0.78 1.90; C -2.86 -0.06 0.48; C -1.37 2.50 0.48; C -1.30 -2.63 0.47; C 1.63 2.44 0.47; C 0.10 -0.06 3.26; Mo -2.76 -1.76 -0.95; Mo 0.14 3.27 -0.95"}, "path": {"about": "Energies here are r²SCAN's with the quicker settings, over form A, which is the lowest with the final ones. These hops can be repeated without end, and each round advances the guest by 2.52 Å along [1 -1 0] on average.", "forms": {"A": {"energy, eV": 0.0, "form": "The guest lies off the sites, 0.8 Å from the nearest. Empty or shared sites: C (0.8 Å from the guest), Mo (1.4 Å from the guest), C (3.3 Å from the guest). An atom of Mo (2.4 Å from the guest) lies off the sites, 2.08 Å from an atom of C."}, "B": {"energy, eV": 0.63, "form": "The guest lies off the sites, 1.04 Å from the nearest. Empty sites: C (1.0 Å from the guest), C (2.0 Å from the guest)."}, "C": {"energy, eV": 0.66, "form": "The guest is on a site of C, 0.41 Å from its centre. Empty site: C (2.8 Å from the guest)."}, "D": {"energy, eV": 2.4, "form": "The guest is on a site of C, 0.45 Å from its centre. Empty or shared sites: C (2.7 Å from the guest), C (2.7 Å from the guest). An atom of C (3.2 Å from the guest) lies off the sites, 1.51 Å from an atom of C."}}, "hops": [{"from": "B", "to": "C", "in which": "the guest moves 0.98 Å", "top, eV": 1.19}, {"from": "C", "to": "D", "in which": "an atom of C moves 1.72 Å", "top, eV": 2.94}, {"from": "D", "to": "C", "in which": "an atom of C moves 1.72 Å", "top, eV": 2.94}, {"from": "C", "to": "C", "in which": "an atom of C moves 2.95 Å", "top, eV": 2.93}, {"from": "C", "to": "B", "in which": "the guest moves 0.98 Å", "top, eV": 1.19}, {"from": "B", "to": "B", "in which": "the guest moves 1.0 Å", "top, eV": 1.13}]}, "notes_on_the_results": {"doubts": ["A host atom's hop limits the path, and atoms can take wrong sites well under its top. Cycles with two host atoms on wrong sites weren't tried, so the barrier is an upper bound.", "The host's atoms are arranged otherwise in the lowest pair than round the lone vacancy. The other methods take r²SCAN's choice for each, which may itself make their binding energies differ."]}, "run_times": ["r²SCAN relaxation of the perfect supercell, in our DFT code (128 atoms): 54 s on 16 vCPUs (AMD EPYC).", "r²SCAN single points at the full cutoff, on the fine mesh with a search for lower electronic states, and on the coarse mesh, in our DFT code, 2 runs (127 to 128 atoms): 450 to 509 s each on 16 vCPUs (AMD EPYC).", "single points in PBEsol, RPBE, optB86b-vdW, in our DFT code, 2 runs (127 to 128 atoms): 96 to 125 s each on 8 vCPUs (AMD EPYC).", "relaxations of a reference crystal or molecule in each functional, in our DFT code, 8 runs (1 to 8 atoms): 5 to 15 s each on 8 vCPUs (AMD EPYC).", "a search for forms and paths with the learned potential PET-OMat-S 1.0, which only proposes structures (127 atoms): 859 s on 8 vCPUs (AMD EPYC).", "a stretch of the search for the lowest path, which is many r²SCAN relaxations and elastic bands, in our DFT code (127 atoms): 961 s on one H100.", "r²SCAN single points at the full cutoff, on the fine mesh with a search for lower electronic states, and on the coarse mesh, in our DFT code, 6 runs (127 to 128 atoms): 25 to 34 s each on one H100.", "single points in PBEsol, RPBE, optB86b-vdW, in our DFT code, 2 runs (127 to 128 atoms): 10 to 31 s each on one H100.", "a search for single sites' forms with the learned potential PET-OMat-S 1.0, which only proposes structures, 2 runs (127 to 128 atoms): 60 to 516 s each on 4 vCPUs (AMD EPYC, Intel Xeon).", "r²SCAN relaxations of one site, in our DFT code, 2 runs (127 to 128 atoms): 56 to 234 s each on 8 vCPUs (AMD EPYC, AMD EPYC 9755)."]}